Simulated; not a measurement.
{"formula": "ZnAs2", "space_group": "P4_32_12", "property": "point defect", "of": {"defect": "C on As's site", "site": ["As", "8b", 0.004, 0.9796, 0.8736]}, "method": {"name": "r²SCAN supercell at one k-point, searched from several starting structures in PBEsol, corrected for its size, and set against HSE06's band edges", "program": "VASP 6.6.1, with our DFT code for the band edges and the permittivity, and pydefect 0.10.1 for the correction", "known_error": "Twenty-four acceptors' levels were 0.26 eV from measured ones on average, and mostly too deep; formation energies were 0.5 eV off for Schottky and Frenkel pairs, nearly all in halides, and a like calculation of neutral oxygen vacancies was 0.8 eV off."}, "notes": ["Charges from +1 to −1 were calculated, in a supercell of 96 atoms whose images lie 10.8 Å apart. There, at one mean-value k-point, away from Γ, VASP relaxed nine defect structures with PBEsol, and then, with r²SCAN, the best at each charge that the defect held. A relaxation stops, often at its first step in the second functional, once it is predicted to gain under 4 meV more in the first or 8 meV in the second, and that gain is counted. One that runs out of steps may have up to 50 meV left. The size correction (after Kumagai and Oba) uses a static permittivity of 11.2 to 12.0 by axis. Of two sites it is on the one that is lowest at a charge of −1, by 0.11 eV in PBEsol. Its other charges were started only there, and on another site its levels may differ.", "Only the nearest neighbours are listed, so longer bonds may be left out.", "The remaining notes are on the crystal's structure and ground state.", "The gap in r²SCAN is typically 20 to 30% too narrow, by our tests."], "caution": "Some of these results are doubtful; see the notes after them.", "values": {"host_band_gap_eV": 1.73, "stable_charges": [0, -1], "transition_levels": [{"charges": "0/-1", "above_valence_band_eV": 0.05, "below_conduction_band_eV": 1.69, "kind": "shallow acceptor"}], "formation_energy_with_fermi_level_at_valence_band_top_eV": {"0": 3.31, "-1": 3.36}, "formation_energy_with_fermi_level_in_mid_gap_eV": 2.49, "growth_for_these_energies": {"favours_the_defect": "most", "chemical_potentials_from_elements_at_0_K_eV": {"C": 0.0, "As": -0.22}, "in_equilibrium_with": ["elemental C", "solid Zn₃As₂ from the Materials Project"]}}, "structure": {"cell": {"a": 5.378, "c": 19.338}, "sites": [["Zn", "8b", 0.14, 0.3498, 0.1983], ["As", "8b", 0.004, 0.9796, 0.8736], ["As", "8b", 0.1728, 0.6886, 0.4455]], "relaxed_in": "r²SCAN", "starting_structure": "a guess, made by putting other elements into another crystal's structure, and relaxing or resizing it with learned potentials"}, "ground_state": {"method": "r²SCAN", "program": "our DFT code", "energy_above_hull_meV_per_atom": 0, "magnetic_order": "none"}, "notes_on_the_results": {"notes": ["Aligned by the mean electrostatic potential, HSE06's valence-band top lies 0.19 eV below r²SCAN's, and its conduction-band bottom 0.21 eV above r²SCAN's, whose gap is 1.33 eV with the supercell's settings. Unless it is said below, a deep level stays put while those edges move, so its depth changes by that edge's shift.", "The level (0/−1) is shallow: no deeper state of its hole was found by a search that began in PBEsol, and a hydrogen-like model with a calculated band mass of 0.46 free-electron masses binds it by roughly 0.046 eV.", "At a charge of −1, it has 2 As at 1.97 to 2.00 Å and 2 Zn at 2.06 Å, where As had 2 As at 2.40 to 2.45 Å and 2 Zn at 2.47 Å.", "Another form of this crystal is 4 meV per atom lower, so this one may be unstable to a distortion that this supercell can't hold."]}, "run_times": {"this_property": ["Our DFT code, r²SCAN single point (24 atoms, 18 k-points): 18 s on 4 vCPUs (AMD EPYC).", "Our DFT code, HSE06 single point with band energies (24 atoms, 36 k-points, bands at 2 k-points): 3.9 min on 32 vCPUs (AMD EPYC).", "Our DFT code, r²SCAN single point with band energies (24 atoms, 36 k-points, bands at 4 k-points): 36 s on 4 vCPUs (AMD EPYC).", "Our DFT code, r²SCAN DFPT Γ-point phonons, permittivity and Born charges with their ground state (24 atoms, 50 k-points, 144-point k-mesh for the density and further k-points of its own for the field's response): 5.0 min on 16 vCPUs (AMD EPYC).", "pydefect, finite-size charge corrections, 8 runs: 2 to 3 s each on 4 vCPUs, summing to 18 s.", "Its runs, timed or not, include those on the perfect crystal, and any on an element, but not those behind its hull of competing phases."]}}